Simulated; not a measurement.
{"formula": "Sr2AlGe", "space_group": "P2_1/m", "property": "Bader charges", "method": {"name": "r²SCAN, with Bader's analysis of the density", "program": "our DFT code", "known_error": "In our tests on over 100 crystals, our DFT code's and VASP's mean charges of an element differed by 0.01 e in the median, and by about 0.3 e at most, in perchlorates, where our DFT code's match a calculation with all the electrons."}, "notes": ["A Bader charge is not an oxidation state: in a salt it's usually smaller, and in an alloy it also counts how the atoms share the space.", "Our own script averages the atoms' charges, and gives any maximum of the density on a bond between two like atoms of a non-metal or metalloid to those atoms.", "Electrons between the atoms, as in an electride, count as an atom's unless the density has a maximum there."], "values": {"mean_charges_e": {"Sr": 1.31, "Al": -0.39, "Ge": -2.22}, "mean_basin_volumes_Å3": {"Sr": 22.8, "Al": 34.3, "Ge": 43.9}}, "structure": {"cell": {"a": 6.437, "b": 4.29, "c": 9.382, "beta": 107.22}, "sites": [["Sr", "2e", 0.2042, 0.25, 0.4252], ["Sr", "2e", 0.7168, 0.25, 0.9333], ["Al", "2e", 0.6552, 0.25, 0.2792], ["Ge", "2e", 0.1539, 0.25, 0.7833]], "relaxed_in": "r²SCAN", "starting_structure": "a calculated one from the Alexandria database"}, "ground_state": {"method": "r²SCAN", "program": "our DFT code", "energy_above_hull_meV_per_atom": 46, "magnetic_order": "none"}, "run_times": {"this_property": ["Our DFT code, r²SCAN single point with Bader charges (8 atoms, 360 k-points): 10 s on 16 vCPUs (AMD EPYC)."]}}